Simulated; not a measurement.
{"formula": "GdInI6", "space_group": "C2", "property": "refractive index and optical absorption", "method": {"name": "r²SCAN+rVV10 by independent particles, moved to HSE06's gap, without excitons, local fields, phonons or spin–orbit coupling", "program": "dft", "known_error": "We have no test on magnets, and in our tests on 54 other crystals with direct gaps over 1.2 eV, it missed the refractive index measured below the gap by 3% on average."}, "notes": ["In a magnet one shift for all transitions is crude, and those within an ion's own shell, which colour many such crystals, are missing. Local fields would lower the index and the absorption most for light polarised perpendicular to its layers. In our tests on four layered semiconductors, that index less the one within the layers was 0.2 to 0.6 too high, so a large birefringence may be half the real one, and a small one many times too small or of the wrong sign. If p, d or f levels of I form a band edge, spin–orbit coupling mixes them, which can brighten a weak or forbidden transition, though not one that parity forbids. r²SCAN+rVV10 misplaces the f levels of Gd, so the transitions from or to them are unreliable.", "Spin–orbit coupling, which is left out, narrows the band gap by an estimated 0.25 eV, and may move the onsets by as much.", "The onsets share the error of HSE06's gap. In our tests on 31 oxides and halides of Zn, Cd, Ga, In, Ge, Sn or Sb, HSE06's gap was nearly always narrower than the measured one, by 0.55 eV on average.", "The remaining notes are on the crystal's structure and ground state.", "The gap of a halide in r²SCAN+rVV10 is typically 25 to 35% too narrow, by our tests.", "With spin–orbit coupling a gap in r²SCAN+rVV10 is usually too narrow, so it needn't be nearer the real one than the gap without.", "r²SCAN+rVV10 can choose the wrong magnetic order, or give one to a crystal that really has none."], "caution": "The crystal's structure or ground state is in some doubt; see the notes after the results.", "values": {"refractive_index_at_long_wavelengths": 2.21, "electronic_permittivity": 4.89, "refractive_index_at_589_nm": 2.39, "refractive_index_at_589_nm_by_polarisation": {"nearly perpendicular to the ab plane": 2.33, "at 5° from a": 2.42, "along b": 2.42}, "birefringence_at_long_wavelengths": 0.049, "birefringence_at_589_nm": 0.092, "abbe_number": null, "onset_of_direct_absorption_at_1_per_μm_eV": 2.54, "onset_above_band_gap_eV": 0.19, "onset_of_direct_absorption_at_10_per_μm_eV": 2.83, "direct_absorption_at_589_nm_per_μm": 0, "efficiency_of_an_ideal_solar_cell_0.5_μm_thick_by_direct_absorption_percent": 11.2}, "structure": {"cell": {"a": 7.409, "b": 12.842, "c": 7.354, "beta": 109.27}, "sites": [["Gd", "2a", 0, 0, 0], ["In", "2a", 0, 0.6673, 0], ["I", "4c", 0.2396, 0.8282, 0.2528], ["I", "4c", 0.2396, 0.6671, 0.7536], ["I", "4c", 0.2433, 0.5077, 0.2501]], "relaxed_in": "r²SCAN+rVV10", "starting_structure": "a calculated one from the Open Quantum Materials Database"}, "ground_state": {"method": "r²SCAN+rVV10", "program": "dft", "energy_above_hull_meV_per_atom": 16, "magnetic_order": "ferromagnetic", "kind_of_order_is_decided_in_this_method": false}, "notes_on_the_results": {"notes": ["Every transition is moved up by 0.52 eV, which makes the least direct gap 2.45 eV, as in HSE06. The band gap in HSE06 is 2.35 eV, and without phonons nothing is absorbed between the two.", "The transition across r²SCAN+rVV10's least direct gap, at Γ, is weak: its Kane energy 2|p|²/m is 0.29 eV, as a mean over polarisations. The first transition at that point whose mean Kane energy is 1 eV or more lies 0.09 eV higher.", "The polarisations' onsets lie close together: their spread, from where one reaches 1 per μm to where all do, is 0.04 eV.", "Up to 9 eV, the mean ε₂, smoothed by 0.1 eV, has peaks of 2.7 at 3.4 eV, 5.7 at 5.4 eV and 8.7 at 7.0 eV.", "The mean index rises by 0.3218 from 656 to 486 nm, for an Abbe number of 4.3, which doesn't count, since the crystal absorbs at or near those wavelengths.", "Sunlight (AM1.5G) offers 8.3 mA/cm² above the band gap of 2.35 eV, of which a film 500 nm thick on a mirror, with no reflection at its front, absorbs 6.0 by direct transitions. With only the radiative loss of a perfect absorber with that gap, a film's efficiency would be 11.2%.", "The remaining notes are on the crystal's structure and ground state.", "The magnetic order is undecided, since the lowest states are too close to rank with confidence. The spins lie 7.4 Å or more apart and hardly couple, so they would be paramagnetic at all but the lowest temperatures.", "The gap depends on the order: in r²SCAN+rVV10 and on the same k-points, another state, with opposed spins and no net moment, has a gap that is 0.06 eV wider."]}, "run_times": {"this_property": ["HSE06 single point with band energies (8 atoms, 3×3×3 k-mesh, bands at 7 k-points, spin-polarised): 72 s on 16 vCPUs (Intel Xeon).", "r²SCAN+rVV10 single point with independent-particle optics (8 atoms, 180 k-points, 138 bands, k·p interpolation between the k-points, spin-polarised): 2.7 min on 16 vCPUs (Intel Xeon).", "r²SCAN+rVV10 single point with independent-particle optics (8 atoms, 180 k-points, 1 k-point for the optics, 31 empty bands, spin-polarised): 2.1 min on 16 vCPUs (Intel Xeon).", "Together these used 96 vCPU-minutes."]}}